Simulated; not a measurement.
{"material": "amorphous B₆₆Si₁₆H₉N₉ at 2.393 g/cm³", "family": "covalent amorphous films", "design": {"base": "B", "second": "Si", "second_percent": 16, "third": "N", "third_percent": 9, "fourth": "H", "fourth_percent": 9, "packing": 97}, "nominal_atomic_percent": {"B": 66.0, "H": 9.0, "N": 9.0, "Si": 16.0}, "method": "One cell of this glass, which learned potentials quenched from the melt and DFT then relaxed. One cell's values scatter about the glass's. Springs hindered gas molecules from forming while it was hot, and where there is Si they also hinder any O from bonding to C or H. The density is an input. So fast a quench leaves far more dangling bonds than a real film has, and the composition may really crystallise or unmix. VASP then calculated the cells in r²SCAN+rVV10 at one k-point, without spin. A cell counts as relaxed if no force is over 0.15 eV/Å. A learned potential proposes how the ions follow a strain or a field, and directions in which it slides are pinned. That can leave one cell's modulus a fifth too high. The moduli are Voigt's averages, an upper bound. Neighbours are counted within 0.4 Å of the sum of their covalent radii but not across four-membered rings, and their means are over the atoms other than hydrogen. The mean bond length averages each kind of bond's median, and leaves out bonds to hydrogen. The formation energy is from the elements' crystals and molecules, whose runs had their own cutoff and k-meshes, with no correction. The electrons' responses are plain r²SCAN's. The spectrum is of independent electrons on a finer mesh, with the empty bands raised by HSE06's shift. The index is at 633 nm, from ε∞ in a finite field, with that spectrum's dispersion. A defect's absorption can pull a cell's index below √ε∞.", "check_against_measurements": {"summary": "Against measurements on deposited films, at their measured densities, this method's mean error, and its root-mean-square error in a change, were: Young's modulus 15% high and 31% (9 cases, and 4 with no value); index 31% high and 76% (10 cases, and 7 with no value); dielectric constant κ 4% low and 23% (13 cases, and 1 with no value). Over amorphous materials of all sorts, they were 1% high and 2% for 50 bond lengths, and 1% high and 13% for 53 coordination numbers. The index did no better than predicting no change. No formation energy or thermal conductivity was compared.", "properties": {"Young's modulus": {"bar": "missed, with an error in a change of 31%, against a bar of 22% and 143% for predicting no change", "least_change_taken_as_resolved": "37%"}, "dielectric constant κ": {"bar": "missed, with an error in a change of 23%, against a bar of 15% and 40% for predicting no change", "least_change_taken_as_resolved": "27%"}, "mean bond length": {"bar": "missed, with an error in a change of 2.7% among films, against a bar of 2% and 22% for predicting no change", "least_change_taken_as_resolved": "4%"}, "mean coordination number": {"bar": "missed, with an error in a change of 13% (15% among films), against a bar of 10% and 69% for predicting no change", "least_change_taken_as_resolved": "17%"}}, "failed": {"refractive index": "an error in a change of 76%, against a bar of 3.5% and 18% for predicting no change"}}, "atoms_in_the_cell": {"B": 68, "H": 9, "N": 9, "Si": 17}, "density_g_per_cm3": 2.393, "youngs_modulus_gpa": 228.882, "mean_coordination": 4.936, "mean_bond_length_angstrom": 1.821, "formation_energy_ev_per_atom": 0.07, "pressure_gpa": -1.042, "bulk_modulus_gpa": 139.515, "shear_modulus_gpa": 93.301, "hse06_gap_between_levels_at_gamma_ev": 0.225, "failures": ["It gave no response to a field. Its ε∞ was very uneven or far too large, as a level in the gap can make it, and is left out."], "structure_from_the_learned_potential": {"cubic_cell_side_angstrom": 9.779, "positions_angstrom": {"B": [[3.735, 0.067, 5.777], [1.449, 7.685, 5.849], [4.057, 7.969, 0.16], [8.341, 7.148, 1.518], [7.029, 8.775, 9.152], [2.426, 5.577, 2.796], [3.599, 8.769, 1.624], [1.815, 2.848, 0.784], [8.345, 8.906, 7.906], [4.43, 8.188, 5.453], [8.073, 5.615, 3.748], [1.257, 3.015, 2.388], [3.912, 6.286, 9.696], [3.994, 8.635, 8.334], [8.204, 0.312, 9.157], [3.662, 4.449, 2.244], [0.272, 8.468, 3.255], [5.498, 6.714, 0.544], [5.373, 9.306, 9.224], [3.973, 5.822, 7.96], [3.03, 2.801, 2.085], [7.064, 1.761, 7.322], [0.117, 0.555, 8.884], [0.877, 4.642, 2.893], [5.997, 4.448, 5.582], [1.24, 5.686, 1.365], [7.457, 0.664, 1.993], [3.104, 7.226, 8.502], [7.402, 3.123, 6.227], [6.538, 0.307, 3.344], [9.313, 3.321, 5.705], [0.676, 8.47, 0.316], [6.564, 4.911, 3.926], [8.156, 0.937, 3.853], [2.958, 5.437, 1.005], [0.053, 5.04, 5.901], [4.17, 0.567, 1.313], [7.013, 5.032, 6.867], [1.556, 5.925, 6.3], [8.452, 5.924, 6.664], [9.48, 4.647, 4.164], [7.096, 7.264, 0.224], [8.956, 6.254, 5.013], [6.719, 3.296, 4.507], [8.254, 2.564, 4.571], [8.845, 9.07, 4.323], [8.514, 6.114, 0.19], [0.023, 7.692, 4.793], [1.472, 7.069, 7.634], [7.265, 9.452, 4.726], [7.097, 6.111, 5.21], [0.478, 4.062, 1.16], [2.174, 8.768, 8.129], [1.799, 4.478, 0.084], [8.655, 4.393, 0.426], [7.946, 3.922, 3.454], [8.598, 4.227, 7.038], [3.804, 5.445, 6.378], [3.279, 3.761, 0.671], [9.408, 8.466, 1.676], [8.993, 0.289, 0.992], [2.831, 8.546, 4.973], [7.723, 8.878, 1.134], [4.811, 9.032, 6.907], [0.193, 6.941, 0.825], [2.424, 3.898, 3.308], [3.317, 0.138, 7.446], [2.06, 9.411, 6.285]], "H": [[3.289, 1.218, 7.912], [8.032, 3.523, 2.339], [5.83, 2.636, 3.96], [9.768, 1.092, 1.393], [2.51, 3.599, 4.511], [4.121, 3.421, 9.683], [0.619, 2.15, 2.973], [8.124, 6.458, 2.678], [1.782, 1.835, 0.197]], "N": [[0.238, 1.87, 8.279], [0.921, 0.598, 5.902], [7.494, 1.728, 8.778], [3.947, 1.656, 2.289], [1.174, 9.318, 9.119], [5.082, 0.75, 0.209], [4.002, 1.426, 5.137], [2.324, 3.108, 6.895], [4.55, 4.278, 5.821]], "Si": [[5.823, 5.352, 8.575], [0.525, 0.677, 4.013], [0.837, 2.224, 6.716], [5.232, 7.734, 2.286], [2.238, 4.682, 7.834], [9.385, 9.083, 6.245], [6.61, 4.127, 0.606], [2.939, 6.532, 4.768], [6.455, 1.798, 0.56], [6.115, 7.794, 4.524], [3.524, 2.953, 5.718], [4.858, 1.297, 3.648], [2.225, 8.684, 3.088], [8.801, 3.059, 8.712], [6.715, 9.682, 6.684], [5.442, 5.197, 2.315], [9.238, 7.02, 8.219]]}}, "structure_relaxed_by_dft": {"cubic_cell_side_angstrom": 9.779, "positions_angstrom": {"B": [[3.753, 0.073, 5.787], [1.467, 7.654, 5.927], [4.043, 8.015, 0.286], [8.276, 7.127, 1.47], [7.049, 8.699, 9.138], [2.406, 5.556, 2.806], [3.465, 8.886, 1.66], [1.844, 2.854, 0.735], [8.347, 8.835, 7.892], [4.447, 8.243, 5.425], [8.063, 5.603, 3.77], [1.23, 2.98, 2.329], [3.881, 6.363, 0.038], [4.11, 8.456, 8.279], [8.205, 0.249, 9.174], [3.656, 4.45, 2.254], [0.237, 8.407, 3.273], [5.406, 6.871, 0.796], [5.407, 9.242, 9.292], [4.178, 6.24, 7.943], [3.029, 2.806, 2.062], [7.087, 1.722, 7.316], [0.115, 0.54, 8.895], [0.851, 4.618, 2.86], [5.986, 4.521, 5.567], [1.218, 5.681, 1.367], [7.481, 0.701, 1.966], [3.029, 7.244, 8.615], [7.396, 3.122, 6.212], [6.507, 0.246, 3.299], [9.299, 3.254, 5.671], [0.654, 8.399, 0.277], [6.515, 4.906, 3.853], [8.069, 0.947, 3.776], [2.926, 5.451, 1.037], [0.074, 5.018, 5.908], [4.136, 0.595, 1.3], [7.037, 5.092, 6.806], [1.641, 5.902, 6.292], [8.564, 5.861, 6.745], [9.464, 4.625, 4.146], [7.021, 7.136, 0.175], [8.904, 6.247, 5.056], [6.684, 3.322, 4.471], [8.221, 2.53, 4.532], [8.88, 9.12, 4.293], [8.418, 6.018, 0.183], [9.777, 7.671, 4.813], [1.478, 7.006, 7.673], [7.288, 9.476, 4.703], [7.025, 6.092, 5.12], [0.48, 4.049, 1.096], [2.206, 8.757, 8.154], [1.827, 4.501, 0.056], [8.644, 4.331, 0.428], [7.895, 3.923, 3.417], [8.627, 4.192, 7.013], [3.733, 5.463, 6.507], [3.297, 3.789, 0.657], [9.374, 8.411, 1.691], [9.013, 0.301, 1.05], [2.819, 8.566, 4.992], [7.763, 8.902, 1.023], [4.869, 9.033, 6.872], [0.132, 6.899, 0.823], [2.391, 3.866, 3.297], [3.392, 0.085, 7.476], [2.101, 9.373, 6.373]], "H": [[3.343, 1.123, 8.046], [8.045, 3.54, 2.293], [5.773, 2.694, 3.893], [0.131, 1.029, 1.33], [2.46, 3.571, 4.494], [4.162, 3.493, 9.662], [0.487, 2.159, 2.816], [8.076, 6.445, 2.671], [1.805, 1.865, 0.103]], "N": [[0.221, 1.86, 8.298], [0.929, 0.517, 6.041], [7.495, 1.661, 8.787], [3.983, 1.697, 2.278], [1.182, 9.303, 9.134], [5.093, 0.708, 0.21], [4.031, 1.448, 5.146], [2.316, 3.047, 6.911], [4.529, 4.32, 5.864]], "Si": [[6.035, 5.655, 8.555], [0.712, 0.694, 4.091], [0.829, 2.174, 6.733], [5.102, 7.992, 2.368], [2.263, 4.681, 7.8], [9.435, 8.985, 6.284], [6.558, 4.124, 0.48], [2.973, 6.572, 4.757], [6.444, 1.793, 0.54], [6.103, 7.833, 4.474], [3.559, 2.956, 5.776], [4.871, 1.311, 3.638], [2.168, 8.856, 3.125], [8.755, 3.016, 8.712], [6.761, 9.642, 6.677], [5.436, 5.23, 2.217], [9.307, 6.966, 8.271]]}}, "run_times": ["melt and quenches on learned NEPs in LAMMPS, and an anneal on PET-MAD-S 1.6, 6 runs (103 to 110 atoms): 5,826 to 7,466 s each on 4 vCPUs (AMD EPYC).", "r²SCAN+rVV10 relaxation in VASP, 6 runs (103 to 110 atoms): 401 to 730 s each on 16 vCPUs (AMD EPYC, Intel Xeon).", "r²SCAN response to a field in VASP, 3 runs (103 to 110 atoms): 508 to 668 s each on 16 vCPUs (Intel Xeon).", "r²SCAN+rVV10 force constants in VASP, with no result: 292 s on 16 vCPUs (Intel Xeon).", "r²SCAN+rVV10 elastic constants in VASP, 6 runs (103 to 110 atoms): 691 to 1,158 s each on 16 vCPUs (AMD EPYC, Intel Xeon).", "HSE06 levels in VASP, 4 runs (103 to 110 atoms): 72 to 106 s each on 16 vCPUs (AMD EPYC).", "r²SCAN optical spectrum in VASP, 4 runs (103 to 110 atoms): 269 to 370 s each on 16 vCPUs (AMD EPYC, Intel Xeon).", "r²SCAN+rVV10 force constants in VASP, 2 runs (103 to 110 atoms): 424 to 528 s each on 16 vCPUs (AMD EPYC, Intel Xeon).", "r²SCAN response to a field in VASP, with no result: 1,570 s on 16 vCPUs (Intel Xeon)."]}